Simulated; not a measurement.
{"formula": "Mg2CrTiN4", "space_group": "P2/m", "property": "magnetic ground state among collinear orders", "method": {"name": "r²SCAN", "program": "dft", "known_error": "On metals of V to Ni other than oxides and halides in our tests, it told rightly whether a magnet has a net moment or is an antiferromagnet in 82 of 96, made strong magnets' net moments 14% too large on average, and gave moments to 13 of 22 that have no magnetic order. Its competing phases and elements may have used any of our builds. Put on one zero, their energies agreed within 0.13 meV per atom in nine of ten, but about one magnetic run in fifty ended in another state."}, "notes": ["The moments are spins alone, and a site's is that within a sphere whose radius is about 0.4 of its atom's shortest bond.", "A label such as N1 counts that element's sites, in the structure's order.", "The polarisation is averaged over about 0.1 eV.", "r²SCAN can give a metal moments that are too large, or that the real one lacks, and can choose the wrong order."], "caution": "Some of these results are doubtful; see the notes after them.", "structure": {"cell": {"a": 5.102, "b": 2.987, "c": 5.253, "beta": 108.97}, "sites": [["Mg", "1a", 0, 0, 0], ["Mg", "1e", 0.5, 0.5, 0], ["Cr", "1f", 0, 0.5, 0.5], ["Ti", "1g", 0.5, 0, 0.5], ["N", "2m", 0.2395, 0, 0.7267], ["N", "2n", 0.2547, 0.5, 0.2696]], "relaxed_in": "r²SCAN", "starting_structure": "a calculated one from the Alexandria database"}, "values": {"magnetic_order": "ferromagnetic", "kind_of_order_is_decided_in_this_method": false, "net_moment_μB_per_formula_unit": 2.0, "magnetisation_T": 0.31, "site_moments_μB": {"Cr": 1.95, "Ti": 0.07, "N1": -0.1, "N2": -0.09}, "spin_polarisation_at_fermi_level_percent": 100, "whole_band_gap_of_the_insulating_spin_eV": 0.92, "list_of_orders": [{"order": "parallel spins", "energy_meV_per_magnetic_atom": 0}, {"order": "spins opposed in none of the Cr–Cr pairs at 2.99 Å, none at 5.10 Å and all at 5.25 Å", "energy_meV_per_magnetic_atom": 1.5}, {"order": "spins opposed in none of the Cr–Cr pairs at 2.99 Å, half at 5.10 Å and none at 5.25 Å", "energy_meV_per_magnetic_atom": 64}, {"order": "spins opposed in none of the Cr–Cr pairs at 2.99 Å, all at 5.10 Å and none at 5.25 Å", "energy_meV_per_magnetic_atom": 101}, {"order": "spins opposed in all of the Cr–Cr pairs at 2.99 Å, all at 5.10 Å and none at 5.25 Å", "energy_meV_per_magnetic_atom": 111}]}, "ground_state": {"method": "r²SCAN", "program": "dft", "energy_above_hull_meV_per_atom": 24}, "notes_on_the_results": {"notes": ["By their coarse meshes of k-points, the list's energies can be several meV off.", "The magnetic order is undecided, since the lowest states are too close to rank with confidence. One of them has opposed spins and no net moment, and the values are for another.", "This is the lowest state found from 15 collinear starts. The list's distances and energies, per Cr, are from rougher runs with fewer k-points, on the structure relaxed from parallel spins. With the two compared states relaxed and with the full k-points, the best other state lies 2.7 meV per Cr higher. The list leaves out further states, from +116 up.", "It is a half-metal, with its gap in the minority spin.", "Without a U, r²SCAN may turn an insulating nitride with moments into a metal: in our tests HSE06 opened a gap of over 0.3 eV in 12 of 40 such metals."]}}